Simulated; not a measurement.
{"formula": "BaIrO3", "space_group": "Pm-3m", "property": "relaxed structure and ground state", "method": {"name": "revPBE+D3", "program": "dft", "in_general": "The crystal is relaxed with density functional theory in a plane-wave PAW code, using revPBE+D3, with spin. That is revPBE, a GGA functional, with the D3(BJ) correction for dispersion forces. DFT starts from a learned potential's guess (PET-MAD or PET-OMat) where that lies near the starting structure, and from the starting structure too where the guess goes far. A few collinear magnetic orders are tried wherever a moment survives, and the relaxation keeps the starting symmetry unless such an order lowers it. All this is at 0 K, for perfectly ordered crystals, without zero-point energy, spin–orbit coupling or a Hubbard U."}, "structure": {"cell": {"a": 4.036}, "sites": [["Ba", "1a", 0, 0, 0], ["Ir", "1b", 0.5, 0.5, 0.5], ["O", "3c", 0, 0.5, 0.5]], "relaxed_in": "revPBE+D3", "starting_structure": "a calculated one from the Materials Project", "before_relaxation": {"space_group": "Pm-3m", "cell": {"a": 4.077}, "sites": [["Ba", "1a", 0, 0, 0], ["Ir", "1b", 0.5, 0.5, 0.5], ["O", "3c", 0, 0.5, 0.5]]}}, "values": {"volume_Å3_per_atom": 13.15, "density_g_per_cm3": 9.53, "formation_energy_eV_per_atom": -1.429, "band_gap_eV": 0.0, "magnetic_order": "none"}, "notes_on_the_results": {"notes": ["Relaxed BaIrO₃: space group Pm-3m, 5 atoms in the primitive cell, 13.15 Å³ per atom, 9.53 g/cm³", "Neighbours: Ba has 12 O at 2.85 Å [BaO₁₂ cuboctahedron]. Ir has 6 O at 2.02 Å [IrO₆ octahedron]. O has 2 Ir at 2.02 Å (180° apart) and 4 Ba at 2.85 Å. The shortest Ba–Ir distance is 3.50 Å.", "Formation energy: −1.429 eV per atom, from bcc Ba (space group Im-3m), fcc Ir (space group Fm-3m) and O₂ molecules.", "Magnetism: no moments. Weak ones appear on a coarse mesh of k-points, but not on the finest.", "Band gap (revPBE+D3): none, so it is a metal. The density of states at the Fermi level, averaged over about 0.1 eV, is 0.81 per eV per atom."]}, "run_times": {"this_calculation": ["The learned potential PET-MAD, first guess at the structure, which DFT may not use (5 atoms): 11 s on 4 vCPUs (AMD EPYC).", "revPBE+D3 single point, 16 runs: from 4 s (5 atoms, 7×7×7 k-mesh, light settings) to 9 s (10 atoms, 250 k-points, spin-polarised, light settings) on 4 vCPUs, summing to 89 s.", "revPBE+D3 relaxation (5 atoms, 9×9×9 k-mesh, spin-polarised, 4 steps): 10 s on 4 vCPUs (Intel Xeon).", "revPBE+D3 single point with band energies (5 atoms, 686 k-points, bands at 140 k-points): 8 s on 4 vCPUs (Intel Xeon).", "s-dftd3, D3 dispersion energies at several volumes (5 atoms): 1 s on 4 vCPUs (AMD EPYC).", "Together these used 7.9 vCPU-minutes."]}}